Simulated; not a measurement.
{"formula": "RbTlGe2F6", "space_group": "C2/c", "property": "relaxed structure and formation energy", "method": {"name": "r²SCAN", "program": "our DFT code", "known_error": "On oxides and halides in our tests, it missed measured formation enthalpies by 0.07 eV per atom and volumes by 1% on average. Its competing phases and elements may have used any of our builds. Put on one zero, their energies agreed within 0.13 meV per atom in nine of ten, but about one magnetic run in fifty ended in another state."}, "notes": ["DFT took every step of the relaxation. No distortion of lower symmetry was looked for, except any that an order of spins or orbitals brings, so the crystal may be unstable against one.", "The values with spin–orbit coupling rest on a further run, with no atom moved. All the others leave it out. In our tests on six compounds, our DFT code and VASP differed by 0.01 eV per atom on average in the coupling's effect on the formation energy.", "The hull is built from a list of measured and predicted phases of these elements, in the same method. Most of those were relaxed by a learned potential and then loosely by DFT, which in a few left the potential's cell as it was.", "Without spin–orbit coupling, which lowers free atoms of Tl, Pb, Bi and Po, the cohesive energy is too high.", "A label such as F1 counts that element's sites, in the structure's order.", "The formation energy is relative to bcc Rb, hcp Tl, diamond Ge and F₂ molecules.", "Our list of phases has no other structure of this formula, so none was compared.", "Without spin–orbit coupling, the gap in r²SCAN of a halide of Tl or Pb is typically about 10% too narrow.", "With spin–orbit coupling a gap in r²SCAN is usually too narrow, so it needn't be nearer the real one than the gap without."], "caution": "Some of these results are doubtful; see the notes after them.", "values": {"formation_energy_eV_per_atom": -2.361, "energy_above_hull_meV_per_atom": 99, "cohesive_energy_eV_per_atom": 3.95, "band_gap_eV": 3.71, "gap_is_direct": false, "least_direct_gap_eV": 3.73, "density_g_per_cm3": 4.46, "volume_Å3_per_atom": 20.43, "magnetic_order": "none", "formation_energy_with_spin_orbit_eV_per_atom": -2.341, "band_gap_with_spin_orbit_eV": 3.49, "least_direct_gap_with_spin_orbit_eV": 3.52, "dimensions_of_bonding": 3, "is_polar": false, "nearest_neighbours_Å": {"Ge–F": 1.82, "Tl–F": 2.56, "Rb–F": 2.78}, "neighbours": {"Rb": "8 F (6 at 2.78 to 3.00 and 2 at 3.36 Å) [2 more F at 3.91 Å]", "Tl": "4 F (2 at 2.56 and 2 at 2.71 Å) [TlF₄, all to one side, with angles of 78, 84, 93 and 153°]", "Ge": "3 F (1 at 1.82, 1 at 1.84 and 1 at 1.85 Å) [GeF₃ trigonal pyramid]", "F1": "1 Ge at 1.84 Å, 1 Tl at 2.71 Å and 1 Rb at 3.00 Å", "F2": "1 Ge at 1.82 Å and 2 Rb at 2.78 and 3.36 Å", "F3": "1 Ge at 1.85 Å, 1 Tl at 2.56 Å (Ge–F–Tl 141°) and 1 Rb at 2.94 Å"}, "shortest_distances_of_other_pairs_Å": {"Tl–Ge": 3.56, "Rb–Ge": 3.81}, "lowest_mixture_of_other_formulas": [{"formula": "Rb2GeF6", "space_group": "P-3m1", "share_of_atoms": 0.45, "formation_energy_eV_per_atom": -3.003, "structure_is_from": "the Materials Project"}, {"formula": "Tl2GeF6", "space_group": "P-3m1", "share_of_atoms": 0.45, "formation_energy_eV_per_atom": -2.462, "structure_is_from": "the Materials Project"}, {"formula": "Ge", "share_of_atoms": 0.1}], "energy_above_that_mixture_meV_per_atom": 99, "lower_form_from_a_second_start": {"space_group": "C2/c", "cell": {"a": 9.86, "b": 11.355, "c": 8.806, "beta": 122.29}, "sites": [["Rb", "4e", 0, 0.1474, 0.25], ["Tl", "4e", 0, 0.7358, 0.25], ["Ge", "8f", 0.1777, 0.443, 0.2307], ["F", "8f", 0.1548, 0.3003, 0.1173], ["F", "8f", -0.1026, 0.0711, 0.8414], ["F", "8f", 0.3206, 0.13, 0.5838]]}}, "structure": {"cell": {"a": 8.879, "b": 12.604, "c": 7.316, "beta": 93.52}, "sites": [["Rb", "4e", 0, 0.1409, 0.25], ["Tl", "4e", 0, 0.6028, 0.25], ["Ge", "8f", 0.2545, 0.3842, 0.2651], ["F", "8f", 0.1006, 0.3478, 0.0966], ["F", "8f", 0.1101, 0.0987, 0.9096], ["F", "8f", 0.2022, 0.2575, 0.695]], "relaxed_in": "r²SCAN", "before_relaxation": {"source": "a calculated one from the Alexandria database", "space_group": "C2/c", "cell": {"a": 9.183, "b": 12.648, "c": 7.659, "beta": 91.55}, "sites": [["Rb", "4e", 0, 0.1356, 0.25], ["Tl", "4e", 0, 0.6184, 0.25], ["Ge", "8f", 0.2371, 0.3909, 0.2516], ["F", "8f", 0.0905, 0.3519, 0.0879], ["F", "8f", 0.1205, 0.0891, 0.9138], ["F", "8f", 0.2192, 0.2526, 0.7039]]}}, "notes_on_the_results": {"notes": ["Through its 4 F, Tl shares corners with 4 Ge. Through its 3 F, Ge shares corners with 2 Tl. That count leaves out Rb.", "The strongest bonds, judged by their lengths, form a three-dimensional network, which would be layers without the Rb–F bonds of 3.36 Å or more.", "Started from a learned potential's guess instead, DFT relaxes the crystal into another form, with space group C2/c and 20.84 Å³ per atom, which is 20 meV per atom lower, and which the energy above the hull doesn't count.", "Neighbours in that form: Rb has 10 F at 2.94 to 3.29 Å. Tl has 6 F (2 at 2.71, 2 at 2.77 and 2 at 3.04 Å). Ge has 3 F (1 at 1.82 and 2 at 1.85 Å) [GeF₃ trigonal pyramid]. F1 has 1 Ge at 1.85 Å, 2 Tl at 2.77 and 3.04 Å and 1 Rb at 2.94 Å. F2 has 1 Ge at 1.85 Å, 1 Tl at 2.71 Å and 2 Rb at 2.95 and 3.29 Å. F3 has 1 Ge at 1.82 Å and 2 Rb at 2.96 and 2.98 Å. The shortest Ge–Ge distance is 3.70 Å, Tl–Ge 3.80 Å and Rb–Ge 3.83 Å.", "The other values and the later notes are of the crystal, and not of that form.", "No moments survive from a start with parallel spins.", "The band gap is indirect, from a point near k = (0.3, 0, 0.06) to Γ. At their nearest, the two edges' k-points lie 0.22 Å⁻¹ apart. The least direct gap lies at Γ. Here k is in the reciprocal axes of the conventional cell."]}, "run_times": {"relaxation_and_ground_state": ["The learned potential PET-MAD, first guess at the structure, which DFT may not use (20 atoms): 16 s on 4 vCPUs (Intel Xeon).", "Our DFT code, r²SCAN single point, 3 runs (20 atoms): from 25 s to 32 s (both of those: 3×3×3 k-mesh, spin-polarised) on 4 vCPUs (Intel Xeon), summing to 83 s.", "Our DFT code, r²SCAN relaxation, 6 runs (20 atoms): from 9 s (16 k-points, 5 steps) to 22 s (96 k-points, 2 steps) on 16 vCPUs (Intel Xeon), summing to 96 s.", "Our DFT code, r²SCAN single point with band energies (20 atoms, 24 k-points, bands at 75 k-points): 25 s on 16 vCPUs (Intel Xeon).", "Our DFT code, r²SCAN single point with band energies (20 atoms, 24 k-points, bands at 16 k-points): 51 s on 4 vCPUs (Intel Xeon).", "Our DFT code, r²SCAN+SOC single point with band energies, 2 runs (20 atoms, 16 k-points): 19 s (with a search for the band edges over many further k-points) and 24 s (bands at 10 k-points) on 16 vCPUs (Intel Xeon).", "Together these used 54 vCPU-minutes."]}}